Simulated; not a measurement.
{"formula": "PdCu3N", "space_group": "Pm-3m", "property": "surface energy and work function", "of": {"face": "(1 0 0)", "terminations": ["PdCu, with Cu2N at 1.92 Å beneath it as cut", "Cu2N, with PdCu at 1.92 Å beneath it as cut"]}, "method": {"name": "r²SCAN on a slab", "program": "dft", "known_error": "In our r²SCAN tests, work functions were 0.2 eV too low on average and up to 0.7 (37 faces of 16 crystals), and five elements' mean surface energies within 21% of measurement; compounds' are untested."}, "notes": ["The surface stress is rough: in our test on one face of a metal, it went from 0.8 to 1.9 N/m with the mesh and the thickness.", "The cut breaks 27.1 Cu–Cu (2.72 Å), 27.1 Pd–Cu (2.72 Å) and 6.8 Cu–N (1.92 Å) bonds per nm², for the two new faces together.", "The slab's two sides differ, so its energy and stress are their means, and any pair of numbers is in the order of the terminations.", "The slab is bare and stoichiometric. A learned potential (PET-OMat) chose its cut and starting positions, from which r²SCAN relaxed it, with its middle held. A reconstruction may have been missed, and no other thickness was tried."], "caution": "The crystal's structure or ground state is in some doubt; see the notes after the results.", "values": {"mean_surface_energy_J_per_m2": 1.43, "work_function_eV": [4.85, 4.8], "mean_tensile_surface_stress_averaged_over_directions_N_per_m": 3.0, "outer_atoms_move_out_from_slab_middle_A": [{"Pd": -0.04, "Cu": 0.01}, {"Cu": -0.03, "N": 0.01}]}, "structure": {"cell": {"a": 3.843}, "sites": [["Pd", "1a", 0, 0, 0], ["Cu", "3c", 0, 0.5, 0.5], ["N", "1b", 0.5, 0.5, 0.5]], "relaxed_in": "r²SCAN", "starting_structure": "a calculated one from the Open Quantum Materials Database", "slab": {"atoms": 20, "thickness_A": 15.4, "surface_cell": {"a": 3.84, "b": 3.84, "gamma": 90.0}}}, "ground_state": {"method": "r²SCAN", "program": "dft", "energy_above_hull_meV_per_atom": 131, "magnetic_order": "none"}, "notes_on_the_results": {"notes": ["The remaining notes are on the crystal's structure and ground state.", "The ground state's bands, in r²SCAN, touch or overlap only slightly, and that functional can close a real gap."]}, "run_times": {"this_property": ["The learned potential PET-OMat, first guess at the structure, which DFT may not use (5 atoms): 10 s on 4 vCPUs (AMD EPYC).", "The learned potential PET-OMat, screening and relaxations of candidate slabs, 3 runs (at most 112 atoms): from 36 s (1 face) to 2.3 min (7 faces) on 16 vCPUs, summing to 3.6 min.", "r²SCAN relaxation in a fixed cell, 5 runs (cell with vacuum): from 18 s (20 atoms, 100 k-points, 4 steps) to 84 s (60 atoms, 28 k-points, 5 steps) on 16 vCPUs (AMD EPYC), summing to 3.8 min.", "r²SCAN single point, 7 runs: from 18 s (10 atoms, 1,920 k-points) to 1.9 min (60 atoms, 80 k-points, cell with vacuum) on 16 vCPUs (AMD EPYC), summing to 5.5 min.", "r²SCAN single point, 3 runs (5 atoms): from 14 s (3,825 k-points) to 32 s (3,600 k-points) on 4 vCPUs (AMD EPYC), summing to 61 s.", "Together these used 3.5 vCPU-hours.", "These runs were for 5 cuts of its faces together."]}}